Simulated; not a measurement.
{"series": "recombinative desorption, as the site changes (reaction: H* + H* → H₂(g); crystal: Si; face: (001)-2×1; cover of the other sites: H; a guest atom: with one Sn atom in the nearest like top site that isn't bonded to the site)", "what_changes": "the site", "about": "These values are gathered from the members' own records, and the series may have further members that aren't given here. A pair of members is compared in the methods that have both. The methods disagree on it if two put it in opposite orders, each by more than any stated margin, and it's otherwise too close to tell if one is within that margin. Signs are counted likewise. A percentage is null where the mean size is within the margin. Agreement between methods doesn't show that they're right.", "quantities": [{"quantity": "the barrier from the lowest earlier minimum on the surface to the saddle, in eV", "methods_and_checks": ["Plane-wave PAW DFT on slabs in the DFT code, with no zero-point terms. A learned potential proposed the structures, r²SCAN+rVV10 converged them, and any other method is a single point on those. This sort of step missed our check against measurements. Against 6 measured barriers to the desorption of H₂ from Si, Ge and diamond, and of HCl and HBr from Ge, with zero-point terms added and the lowest of our mechanisms for each, r²SCAN+rVV10 was off by 0.33 eV on average (15% of their mean size), and too high in 4. On the same structures the error was 0.34 eV (15%) in HSE06-D3(BJ), 0.43 eV (19%) in rev-vdW-DF2, 0.49 eV (21%) in RPBE. Of 8 differences over 0.3 eV between those cases, r²SCAN+rVV10 had the right sign in 8, and was off by 0.63 eV (39%) on average. Most of the references rest on desorption peaks with an assumed prefactor, and are uncertain by about 15%. The largest misses, on diamond, are each for one mechanism. RPBE has no dispersion term, so can put a state that dispersion binds, as it does a large adsorbed molecule, far too high. The methods' agreement is therefore also counted without it."], "members": [{"member": "at neighbouring atoms of two dimers in one row (Si–H and Si–H)", "r²SCAN+rVV10": 2.33, "HSE06-D3(BJ)": 2.31, "rev-vdW-DF2": 2.08, "RPBE": 2.12, "ωB97M-V": 2.82}, {"member": "at the two atoms of one dimer (Si–H and Si–H)", "r²SCAN+rVV10": 2.68, "HSE06-D3(BJ)": 2.64, "rev-vdW-DF2": 2.51, "RPBE": 2.53}], "agreement": {"margin": 0.03, "all methods but RPBE": {"on_each_member's_sign": {"agree": 2, "disagree": 0}, "on_each_pair's_order": {"agree": 1, "disagree": 0}}, "all methods": {"on_each_member's_sign": {"agree": 2, "disagree": 0}, "on_each_pair's_order": {"agree": 1, "disagree": 0}}, "HSE06-D3(BJ) against r²SCAN+rVV10": {"on_each_member's_sign": {"agree": 2, "disagree": 0}, "on_each_pair's_order": {"agree": 1, "disagree": 0}, "mean_difference": -0.03, "mean_absolute_difference_as_percent_of_the_mean_size": 1.2, "mean_absolute_difference_in_changes_between_members_as_percent_of_their_mean_size": 5.7}, "rev-vdW-DF2 against r²SCAN+rVV10": {"on_each_member's_sign": {"agree": 2, "disagree": 0}, "on_each_pair's_order": {"agree": 1, "disagree": 0}, "mean_difference": -0.21, "mean_absolute_difference_as_percent_of_the_mean_size": 8.4, "mean_absolute_difference_in_changes_between_members_as_percent_of_their_mean_size": 22.9}, "RPBE against r²SCAN+rVV10": {"on_each_member's_sign": {"agree": 2, "disagree": 0}, "on_each_pair's_order": {"agree": 1, "disagree": 0}, "mean_difference": -0.18, "mean_absolute_difference_as_percent_of_the_mean_size": 7.2, "mean_absolute_difference_in_changes_between_members_as_percent_of_their_mean_size": 17.1}}}, {"quantity": "the largest rise on the whole way from the reactants to the products, any desorption included, in eV", "methods_and_checks": ["Plane-wave PAW DFT on slabs in the DFT code, with no zero-point terms. A learned potential proposed the structures, r²SCAN+rVV10 converged them, and any other method is a single point on those. This sort of step missed our check against measurements. Against 6 measured barriers to the desorption of H₂ from Si, Ge and diamond, and of HCl and HBr from Ge, with zero-point terms added and the lowest of our mechanisms for each, r²SCAN+rVV10 was off by 0.33 eV on average (15% of their mean size), and too high in 4. On the same structures the error was 0.34 eV (15%) in HSE06-D3(BJ), 0.43 eV (19%) in rev-vdW-DF2, 0.49 eV (21%) in RPBE. Of 8 differences over 0.3 eV between those cases, r²SCAN+rVV10 had the right sign in 8, and was off by 0.63 eV (39%) on average. Most of the references rest on desorption peaks with an assumed prefactor, and are uncertain by about 15%. The largest misses, on diamond, are each for one mechanism. RPBE has no dispersion term, so can put a state that dispersion binds, as it does a large adsorbed molecule, far too high. The methods' agreement is therefore also counted without it."], "members": [{"member": "at neighbouring atoms of two dimers in one row (Si–H and Si–H)", "r²SCAN+rVV10": 2.33, "HSE06-D3(BJ)": 2.33, "rev-vdW-DF2": 2.24, "RPBE": 2.12, "ωB97M-V": 2.82}, {"member": "at the two atoms of one dimer (Si–H and Si–H)", "r²SCAN+rVV10": 2.68, "HSE06-D3(BJ)": 2.64, "rev-vdW-DF2": 2.51, "RPBE": 2.53}], "agreement": {"margin": 0.03, "all methods but RPBE": {"on_each_member's_sign": {"agree": 2, "disagree": 0}, "on_each_pair's_order": {"agree": 1, "disagree": 0}}, "all methods": {"on_each_member's_sign": {"agree": 2, "disagree": 0}, "on_each_pair's_order": {"agree": 1, "disagree": 0}}, "HSE06-D3(BJ) against r²SCAN+rVV10": {"on_each_member's_sign": {"agree": 2, "disagree": 0}, "on_each_pair's_order": {"agree": 1, "disagree": 0}, "mean_difference": -0.02, "mean_absolute_difference_as_percent_of_the_mean_size": 0.8, "mean_absolute_difference_in_changes_between_members_as_percent_of_their_mean_size": 11.4}, "rev-vdW-DF2 against r²SCAN+rVV10": {"on_each_member's_sign": {"agree": 2, "disagree": 0}, "on_each_pair's_order": {"agree": 1, "disagree": 0}, "mean_difference": -0.13, "mean_absolute_difference_as_percent_of_the_mean_size": 5.2, "mean_absolute_difference_in_changes_between_members_as_percent_of_their_mean_size": 22.9}, "RPBE against r²SCAN+rVV10": {"on_each_member's_sign": {"agree": 2, "disagree": 0}, "on_each_pair's_order": {"agree": 1, "disagree": 0}, "mean_difference": -0.18, "mean_absolute_difference_as_percent_of_the_mean_size": 7.2, "mean_absolute_difference_in_changes_between_members_as_percent_of_their_mean_size": 17.1}}}, {"quantity": "the reaction energy, in eV", "methods_and_checks": ["Plane-wave PAW DFT on slabs in the DFT code, with no zero-point terms. A learned potential proposed the structures, r²SCAN+rVV10 converged them, and any other method is a single point on those. This sort of step missed our check against measurements. Against 6 measured barriers to the desorption of H₂ from Si, Ge and diamond, and of HCl and HBr from Ge, with zero-point terms added and the lowest of our mechanisms for each, r²SCAN+rVV10 was off by 0.33 eV on average (15% of their mean size), and too high in 4. On the same structures the error was 0.34 eV (15%) in HSE06-D3(BJ), 0.43 eV (19%) in rev-vdW-DF2, 0.49 eV (21%) in RPBE. Of 8 differences over 0.3 eV between those cases, r²SCAN+rVV10 had the right sign in 8, and was off by 0.63 eV (39%) on average. Most of the references rest on desorption peaks with an assumed prefactor, and are uncertain by about 15%. The largest misses, on diamond, are each for one mechanism. RPBE has no dispersion term, so can put a state that dispersion binds, as it does a large adsorbed molecule, far too high. The methods' agreement is therefore also counted without it."], "members": [{"member": "at neighbouring atoms of two dimers in one row (Si–H and Si–H)", "r²SCAN+rVV10": 2.31, "HSE06-D3(BJ)": 2.33, "rev-vdW-DF2": 2.24, "RPBE": 2.09, "ωB97M-V": 2.72}, {"member": "at the two atoms of one dimer (Si–H and Si–H)", "r²SCAN+rVV10": 2.21, "HSE06-D3(BJ)": 2.19, "rev-vdW-DF2": 1.95, "RPBE": 1.82}], "agreement": {"margin": 0.03, "all methods but RPBE": {"on_each_member's_sign": {"agree": 2, "disagree": 0}, "on_each_pair's_order": {"agree": 1, "disagree": 0}}, "all methods": {"on_each_member's_sign": {"agree": 2, "disagree": 0}, "on_each_pair's_order": {"agree": 1, "disagree": 0}}, "HSE06-D3(BJ) against r²SCAN+rVV10": {"on_each_member's_sign": {"agree": 2, "disagree": 0}, "on_each_pair's_order": {"agree": 1, "disagree": 0}, "mean_difference": 0.0, "mean_absolute_difference_as_percent_of_the_mean_size": 0.9, "mean_absolute_difference_in_changes_between_members_as_percent_of_their_mean_size": 40.0}, "rev-vdW-DF2 against r²SCAN+rVV10": {"on_each_member's_sign": {"agree": 2, "disagree": 0}, "on_each_pair's_order": {"agree": 1, "disagree": 0}, "mean_difference": -0.165, "mean_absolute_difference_as_percent_of_the_mean_size": 7.3, "mean_absolute_difference_in_changes_between_members_as_percent_of_their_mean_size": 190.0}, "RPBE against r²SCAN+rVV10": {"on_each_member's_sign": {"agree": 2, "disagree": 0}, "on_each_pair's_order": {"agree": 1, "disagree": 0}, "mean_difference": -0.305, "mean_absolute_difference_as_percent_of_the_mean_size": 13.5, "mean_absolute_difference_in_changes_between_members_as_percent_of_their_mean_size": 170.0}}}]}